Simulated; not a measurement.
{"fragment": "O", "formula": "O", "face": "HfSi(210)", "about": "Part of a network of reactions for the thermal atomic layer deposition of HfSi on itself. The slab was cut from the crystal at rev-vdW-DF2's lattice (a = 6.878, b = 3.778, c = 5.234 Å), and is 6.0 Å thick, with its lowest 42% of atoms held and Si outermost. In rev-vdW-DF2 it had the lowest surface energy of 39 endings of 9 low-index faces that aren't polar, each in its smallest cell, at chemical potentials midway between those of the film's equilibria with its two neighbouring solids. In rev-vdW-DF2's tests of this slab with Cl, CO and an adatom, a finer k-mesh than the energies' moved an energy of adsorption by up to 0.004 eV (0.2%), a wider cell (where the site was the same) by 0.009 eV (0.5%), and more held layers by 0.07 eV (4.1%), where the percentages are of those energies' mean size.", "method": "Plane-wave PAW DFT. rev-vdW-DF2 made the structures and vibrations, from starts that learned potentials proposed, and r²SCAN+rVV10, optB88-vdW and RPBE are single points on those structures. optB88-vdW is close kin to rev-vdW-DF2, so their agreement shows little, and RPBE has no dispersion, so it binds large fragments too weakly. A star marks what is adsorbed. Each fragment is alone in its cell on a clean face, where a film that grows is crowded and rough. Energies are electronic, with no zero-point energy unless they say so. The slab is Hf24Si24, with its lowest 20 atoms held, in a cell of 1.07 nm² by 20 Å, with a dipole correction. Its k-mesh is 2×2 shifted for structures and 3×3 for energies, which are extrapolated from a Gaussian smearing of 0.2 eV. Each energy had a search for lower electronic states. rev-vdW-DF2's also tested for a magnet, and the other methods have spin only where it found one. Free molecules and solids were relaxed in rev-vdW-DF2 too, in cells and meshes of their own, and each method has one cutoff for them and the slab. Atoms count as bonded within 1.22 times the sum of their covalent radii plus 0.1 Å, and hollows of different stacking aren't told apart. Wavenumbers are with the slab held still, so by the reduced mass the stretch of a bond to one of its atoms is too low, by up to about half where that atom is much the lighter.", "search": "The learned potential PET-MAD relaxed 32 starts, which were made by docking it at random sites. Another learned potential relaxed 48 more starts. DFT relaxed 2 of the proposed structures.", "known_errors": ["Against 9 binding energies of H, O and small molecules on Ru, Rh and Ir, derived from measurements, the mean absolute error was 0.33 eV (29% of the mean size) in rev-vdW-DF2, 0.49 (43%) in r²SCAN+rVV10, 0.33 (29%) in optB88-vdW and 0.29 (25%) in RPBE. In rev-vdW-DF2, all of them were too strong. RPBE's error is mostly that of NH₃ and two alkanes, which it binds too weakly or not at all. In rev-vdW-DF2, 7 differences between them of over 0.2 eV (0.61 on average) were 25% off, and 100% had the right sign. So rev-vdW-DF2 missed our pass mark (0.2 eV and 25%, with differences under 50% off and 85% right in sign). Trends between faces are barely tested. No measured case had a halogen, a precursor or a large ligand, or was on Mo or a compound.", "A random 75 early fragments were searched again, about three times as hard and from another seed. In rev-vdW-DF2 that found a state over 0.1 eV lower (3% of a mean formation energy) in 6 of them, by at most 0.8 eV. The larger ones among them had had about 50 to 65 starts on PET-MAD, where later ones have 112."], "formation_energy_eV": {"reaction": "H2O(g) → O* + H2(g)", "rev-vdW-DF2": -1.77, "r²SCAN+rVV10": -1.82, "optB88-vdW": -1.88, "RPBE": -1.29, "range": "0.59 eV, 35% of their mean size (0.11 eV without RPBE)", "signs": "agree"}, "in_rev-vdW-DF2": {"bonded": "O to 2 Hf and 1 Si", "bonds_to_the_slab_Å": {"O1–Si(s)": [1.75], "O1–Hf(s)": [2.14, 2.18]}, "bader_charge_e": -1.46, "work_function_eV": {"clean": 4.4, "with_it": 4.45}, "d_band_centre_of_the_bonded_atoms_when_clean_eV": 1.43, "largest_move_of_a_slab_atom_Å": 0.18, "wavenumbers_cm-1": "335 384 508", "poses_and_their_eV_above_it_on_the_structures_mesh": [["O to 2 Hf and 1 Si", 0.0], ["O to 2 Hf and 1 Si", 0.44]], "structure_Å": "O1 0.00 0.00 0.63; Hf(s) 1.05 -1.24 -0.81; Hf(s) -1.87 0.09 -0.40; Si(s) 0.41 1.58 0.00"}, "run_times": ["a search for a fragment's poses with the learned potential PET-MAD (49 atoms): 56 s on 16 vCPUs (Intel Xeon).", "relaxations with a learned potential, and not DFT (49 atoms): 5 s on one shared H100.", "rev-vdW-DF2 relaxation of a slab, 3 runs (48 to 49 atoms): 58 to 69 s each on 16 vCPUs (Intel Xeon).", "rev-vdW-DF2 single point on a slab, with a search for lower electronic states, 3 runs (48 to 49 atoms): 19 to 487 s each on 16 vCPUs (AMD EPYC, Intel Xeon).", "r²SCAN+rVV10 single point on a slab, with a search for lower electronic states, 2 runs (48 to 49 atoms): 117 to 219 s each on 16 vCPUs (AMD EPYC, Intel Xeon).", "optB88-vdW single point on a slab, with a search for lower electronic states, 2 runs (48 to 49 atoms): 27 to 36 s each on 16 vCPUs (AMD EPYC, Intel Xeon).", "RPBE single point on a slab, with a search for lower electronic states, 2 runs (48 to 49 atoms): 24 to 28 s each on 16 vCPUs (AMD EPYC).", "rev-vdW-DF2 force constants of an adsorbate by finite differences in the DFT code (49 atoms): 144 s on 16 vCPUs (Intel Xeon)."]}